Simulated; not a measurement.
{"formula": "LiErSe2", "space_group": "R-3m", "property": "surface energy and band edges", "of": {"face": "(1 0 -1 4)", "termination": "LiErSe2, with LiErSe2 at 2.83 Å beneath it as cut"}, "method": {"name": "r²SCAN on a slab, with HSE06 for the band edges that are marked so", "program": "our DFT code", "known_error": "In our tests on ten faces, ionisation energies were on average 0.4 eV off in HSE06 and 0.8 in r²SCAN, and up to 1.1 and 1.7 too low (MgO), and seven faces' affinities 0.3 and 0.4 eV off on average, and up to 0.9 and 1.2; the surface energy is untested."}, "notes": ["The cut breaks 6.2 Er–Se (2.83 Å) and 6.2 Li–Se (2.83 Å) bonds per nm², for the two new faces together.", "The band edges leave out the 4f levels of Er, which may really lie in the gap and set the ionisation energy or the affinity.", "The slab is bare and stoichiometric. A learned potential (PET-OMat) chose its cut and starting positions, from which r²SCAN relaxed it, with its middle held. A reconstruction may have been missed.", "The remaining notes are on the crystal's structure and ground state.", "Er is calculated as trivalent, with its 4f electrons held in the core, so their moment and levels are left out. Its PAW file is pslibrary's, regenerated with an added f projector that was set by agreement with VASP.", "The gap in r²SCAN is usually too narrow, but the 4f levels that are left out, above all Pr's and Tb's, can really lie inside a wide gap, and make the real one narrower still."], "caution": "The crystal's structure or ground state is in some doubt; see the notes after the results.", "structure": {"cell": {"a": 4.019, "c": 19.422}, "sites": [["Li", "3a", 0, 0, 0], ["Er", "3b", 0, 0, 0.5], ["Se", "6c", 0, 0, 0.2498]], "relaxed_in": "r²SCAN", "starting_structure": "a calculated one from the Materials Project", "slab": {"atoms": 28, "thickness_A": 19.8, "surface_cell": {"a": 4.02, "b": 7.97, "gamma": 90.0}}}, "values": {"surface_energy_J_per_m2": 0.46, "ionisation_energy_eV": 5.29, "electron_affinity_eV": 3.26, "ionisation_energy_hse06_eV": 5.54, "electron_affinity_hse06_eV": 3.11, "gap_at_face_eV": 2.04, "tensile_surface_stress_averaged_over_directions_N_per_m": 0.7, "outer_atoms_move_out_from_slab_middle_A": {"Se": 0.06, "Li": -0.16, "Er": -0.17}}, "ground_state": {"method": "r²SCAN", "program": "our DFT code", "energy_above_hull_meV_per_atom": 0, "magnetic_order_without_4f_moments": "none"}, "notes_on_the_results": {"notes": ["The remaining notes are on the crystal's structure and ground state.", "Learned potentials relaxed some other structures of this formula and put them higher, and DFT didn't calculate them, so one may still be lower."]}, "run_times": {"this_property": ["The learned potential PET-OMat, first guess at the structure, which DFT may not use (4 atoms): 7 s on 4 vCPUs (AMD EPYC).", "The learned potential PET-OMat, screening and relaxations of candidate slabs, 3 runs (at most 128 atoms): from 18 s (1 face) to 2.0 min (13 faces) on 16 vCPUs, summing to 3.1 min.", "Our DFT code, r²SCAN relaxation in a fixed cell, 6 runs (cell with vacuum): from 14 s (20 atoms, 12 k-points, 4 steps) to 92 s (56 atoms, 4 k-points, 5 steps) on 16 vCPUs (Intel Xeon), summing to 4.0 min.", "Our DFT code, r²SCAN single point, 9 runs: from 9 s (4 atoms, 135 k-points) to 54 s (24 atoms, 15 k-points, cell with vacuum) on 4 vCPUs (Intel Xeon), summing to 4.0 min.", "Our DFT code, r²SCAN single point, 3 runs (cell with vacuum): from 26 s (56 atoms, 4 k-points) to 69 s (80 atoms, 6 k-points) on 16 vCPUs (Intel Xeon), summing to 2.5 min.", "Our DFT code, r²SCAN single point with band energies, 3 runs (cell with vacuum): from 29 s (28 atoms, 15 k-points, bands at 26 k-points) to 2.1 min (80 atoms, 6 k-points, bands at 17 k-points) on 16 vCPUs (Intel Xeon), summing to 3.2 min.", "Our DFT code, r²SCAN single point with band energies (4 atoms, 108 k-points, bands at 1 k-point): 6 s on 4 vCPUs (Intel Xeon).", "Our DFT code, HSE06 single point with band energies (4 atoms, 108 k-points, bands at 3 k-points): 21 s on 16 vCPUs (Intel Xeon).", "Our DFT code, HSE06 single point, 2 runs (6 k-points, cell with vacuum): 1.9 min (16 atoms) and 3.2 min (20 atoms) on 16 vCPUs (Intel Xeon).", "Our DFT code, HSE06 single point (56 atoms, 4 k-points, cell with vacuum): 2.9 h on 32 vCPUs (Intel Xeon).", "Together these used 99 vCPU-hours.", "These runs were for 3 cuts of its faces together."]}}